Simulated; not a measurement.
{"formula": "Ba2CaTeO6", "space_group": "Fm-3m", "property": "point defect", "of": {"defect": "Ca on Ba's site"}, "method": {"name": "r²SCAN supercell at one k-point, searched from several starting structures in PBEsol, relaxed in VASP, given its energies by single points in our DFT code, corrected for its size, and set against HSE06's band edges", "program": "VASP 6.6.1 for the supercells' structures, with our DFT code for their energies, our DFT code for the band edges and the permittivity, and pydefect 0.10.1 for the correction", "known_error": "This sort of defect wasn't checked systematically, but donors' levels deeper than 0.1 eV were 0.4 eV from measured ones on average, and anion vacancies' 0.6 eV, and localised holes were up to 0.8 eV too deep; formation energies were 0.5 eV off for Schottky and Frenkel pairs, nearly all in halides, and a like calculation of neutral oxygen vacancies was 0.8 eV off. All those tests but the oxygen vacancies' had VASP's energies for the supercells, and not our DFT code's. The cells weren't relaxed again in our DFT code, which would usually change the energies only slightly. A capture's relaxation and emission peak are more sensitive to that."}, "notes": ["The remaining notes are on the crystal's structure and ground state.", "The gap in r²SCAN is typically 20 to 30% too narrow, by our tests."], "structure": {"cell": {"a": 8.409}, "sites": [["Ba", "8c", 0.25, 0.25, 0.25], ["Ca", "4a", 0, 0, 0], ["Te", "4b", 0.5, 0.5, 0.5], ["O", "24e", 0.2705, 0, 0]], "relaxed_in": "r²SCAN", "starting_structure": "a calculated one from the Materials Project"}, "values": {"host_band_gap_eV": 5.22, "stable_charges": [1, 0, -2], "transition_levels": [{"charges": "+1/0", "above_valence_band_eV": 0.66, "below_conduction_band_eV": 4.57, "kind": "hole localised at the defect"}, {"charges": "0/-2", "above_valence_band_eV": 4.53, "below_conduction_band_eV": 0.69}], "formation_energy_with_fermi_level_at_valence_band_top_eV": {"+2": 0.58, "+1": 0.31, "0": 0.96, "-1": 5.79, "-2": 10.02}, "formation_energy_with_fermi_level_in_mid_gap_eV": 0.96, "growth_for_these_energies": {"favours_the_defect": "most", "chemical_potentials_from_elements_at_0_K_eV": {"Ca": -5.34, "Ba": -5.4}, "in_equilibrium_with": ["solid Ca₃TeO₆ from the Materials Project"]}, "opposite_growth": {"chemical_potentials_from_elements_at_0_K_eV": {"Ca": -5.75, "Ba": -4.42}, "in_equilibrium_with": ["solid Ba₃TeO₆ (structure by analogy)"], "adds_to_formation_energy_eV": 1.39}, "unpaired_electrons": {"+1": 1, "0": 0, "-2": 0}, "capture_of_a_carrier": {"charge_before": -2, "captures": "hole", "zero_phonon_line_eV": 4.24, "relaxation_energy_eV": null, "mean_phonon_energy_meV": null, "huang_rhys_factor": null, "classical_barrier_to_nonradiative_capture_eV": null, "emission_peak_if_radiative_eV": null, "emission_width_at_300_K_eV": null}}, "ground_state": {"method": "r²SCAN", "program": "our DFT code", "energy_above_hull_meV_per_atom": 0, "magnetic_order": "none"}, "notes_on_the_results": {"notes": ["Charges from +2 to −2 were calculated, in a supercell of 60 atoms whose images lie 10.3 Å apart. There, at one mean-value k-point, away from Γ, VASP relaxed 18 defect structures with PBEsol, and then, with r²SCAN, the best at each charge that the defect held. A relaxation stops, often at its first step in the second functional, once it is predicted to gain under 4 meV more in the first or 8 meV in the second, and that gain is counted. One that runs out of steps may have up to 50 meV left. The size correction (after Kumagai and Oba) uses a static permittivity of 17.1.", "Aligned by the mean electrostatic potential, HSE06's valence-band top lies 0.81 eV below r²SCAN's, and its conduction-band bottom 0.29 eV above r²SCAN's, whose gap is 4.13 eV with the supercell's settings. These values leave out spin–orbit coupling, which hardly changes the ground state's gap. Unless it is said below, a deep level stays put while those edges move, so its depth changes by that edge's shift.", "The formation energies and levels are from single points in our DFT code with r²SCAN, at the same k-point, on the structures that VASP relaxed: the perfect cell's and the defect's at charges of +2, 0, −1 and −2, and also as the trapped hole distorts it. The elements' energies are our DFT code's too, as the chemical potentials are. The structures, the spins, the orbitals that decide which states count and the relaxation that follows a capture are VASP's. So are r²SCAN's own gap and band edges above, and the energy by which the perfect crystal traps a carrier, which therefore compares only roughly with the energies here.", "At the level (+1/0) the hole is localised on a pair of O that were 2.70 Å apart. Its energy is taken from the orbital that it empties, in the distorted cell with that orbital filled, since r²SCAN would spread it out, and moves with the valence-band top from r²SCAN to HSE06. The level (0/−2) takes more than one electron at once (negative U), and there the charge −1 lies 0.29 eV higher.", "At a charge of 0, it has 8 O at 2.49 to 3.01 Å, where Ba had 12 O at 2.98 Å (of which 4 O are now 3.45 Å away), and lies 0.5 Å off the site. At a charge of −2, it has 8 O at 2.30 to 3.12 Å, where Ba had 12 O at 2.98 Å (of which 4 O are now 3.25 to 3.44 Å away), and lies 0.3 Å off the site. At a charge of +1 the defect has the localised hole. It is shared by two O, which close from 2.70 to 2.37 Å and hold 48% and 41% of its orbital. Farther out, one Ca at 3.45 Å moves most, by 0.51 Å.", "At a charge of +2 it or the atoms near it can rearrange, but the best such structure that was found misses being stable by 0.27 eV where it comes nearest: it has 9 O at 2.52 to 3.05 Å, where Ba had 12 O at 2.98 Å (of which 3 O are now 3.32 to 3.52 Å away), and lies 0.5 Å off the site, and 2 O atoms have moved 0.8 to 0.9 Å towards the defect's site, and two O have formed a bond of 1.54 Å.", "At a charge of −2 the defect can capture a hole from the valence-band top, which frees 4.24 eV. The energy that the atoms then give to phonons is too sensitive to the small forces that were left on the initial structure, so it isn't given, and nor is what follows from it. Any error in HSE06's gap passes into these energies. This capture is at the level (−1/−2), 4.24 eV above the valence-band top and 0.98 eV below the conduction-band bottom. That isn't among the levels above, since the state at a charge of −1 misses being stable by 0.29 eV where it comes nearest. In that state, with one unpaired electron and 84% of the atoms' spin on one Te and five O, it has 8 O at 2.46 to 3.08 Å, where Ba had 12 O at 2.98 Å (of which 4 O are now 3.21 to 3.37 Å away), and lies 0.3 Å off the site. The hole is taken from its band's edge, though by this method it first traps itself in this crystal, by 0.47 eV, which would lower the zero-phonon line by as much.", "By this method a hole also traps itself in the perfect crystal, by 0.47 eV, so no more than the rest of its depth binds it to the defect.", "O₂ is taken as no richer than at 1000 K and 1 bar, and all else is at 0 K. With the Fermi level less than 0.21 eV below the conduction-band bottom its energy is below zero, so it would form until it had pushed the Fermi level back.", "By this method, the last electron at a charge of −2 is bound hardly more deeply, if at all, than one that traps itself in the perfect crystal, which gains 0.78 eV with its self-interaction avoided. So it may belong or pass to the host, and that charge may not be stable. An electron that might trap itself beside it wasn't sought. This Ca has its usual valence at a charge of 0, so at −2 the last electrons may be trapped on the host's atoms beside it. Only the nearest neighbours are listed, so longer bonds may be left out. HSE06 often makes so wide a gap too narrow, by a few tenths of an eV or, in the widest, by over 2 eV, so levels may lie further from one edge or both than is given, and one just inside the true gap may be missed. The edges' error also passes into the formation energies of charged states, and of those with a shallow or localised carrier."]}, "run_times": {"this_property": ["Our DFT code, HSE06 single point with band energies (10 atoms, 4×4×4 k-mesh, bands at 1 k-point): 30 s on 16 vCPUs (AMD EPYC).", "Our DFT code, r²SCAN single point with band energies, 2 runs (10 atoms, 5×5×5 k-mesh): 4 s (bands at 4 k-points) and 11 s (bands at 16 k-points) on 4 vCPUs.", "Our DFT code, r²SCAN DFPT Γ-point phonons, permittivity and Born charges with their ground state (10 atoms, 4×4×4 k-mesh, further k-points of its own for the field's response): 63 s on 4 vCPUs (Intel Xeon Platinum 8488C).", "pydefect, finite-size charge corrections, 32 runs: 2 to 4 s each on 4 vCPUs, summing to 75 s.", "Our DFT code, r²SCAN single point, 6 runs (60 atoms, 1 k-point): from 18 s to 32 s (spin-polarised, charged cell) on 4 vCPUs (Intel Xeon), summing to 2.2 min.", "Its runs, timed or not, include those on the perfect crystal, and any on an element, but not those behind its hull of competing phases."]}}